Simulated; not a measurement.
{"formula": "BaHgSe2", "space_group": "Pmc2_1", "property": "large polarons", "method": {"name": "r²SCAN+rVV10, by Fröhlich's model and Feynman's solution of it, from the band masses, the Born charges and the vibrations at Γ, with the response to a field in r²SCAN", "program": "dft", "known_error": "In our tests on six simple semiconductors and halides, the electrons' coupling lay within 20% of the value that follows from measurements in five (listed by Devreese, arXiv:cond-mat/0004497) and was half of it in CuCl (whose measured phonon we took from memory), and holes, edges of d or f bands and compounds of Pb, Bi or Po weren't tested."}, "notes": ["Spin–orbit coupling is left out. Where an edge is made of the levels of Hg or Se, other than s levels, it can change that carrier's mass severalfold, and the other values change with the mass.", "Masses are in electron masses, at the polar phonons' energy from each band edge, and α is the Fröhlich coupling. The model leaves out short-range forces, which can trap a carrier whatever its α.", "Here k is in the reciprocal vectors of the cell that is given.", "The remaining notes are on the crystal's structure and ground state.", "Without spin–orbit coupling, a narrow gap in r²SCAN+rVV10 of a compound of Sb, Te, Hg or Tl can be too wide as well as too narrow."], "caution": "Some of these results are doubtful; see the notes after them.", "values": {"electron_frohlich_coupling": null, "electron_polaron_binding_meV": null, "electron_polaron_mass_m_e": null, "hole_frohlich_coupling": null, "hole_polaron_binding_meV": null, "hole_polaron_mass_m_e": null, "mean_longitudinal_polar_phonon_meV": null}, "structure": {"cell": {"a": 4.374, "b": 14.906, "c": 7.608}, "sites": [["Ba", "2a", 0, 0.1012, 0], ["Ba", "2a", 0, 0.3916, 0.3201], ["Hg", "2b", 0.5, 0.1433, 0.5066], ["Hg", "2b", 0.5, 0.3515, 0.8395], ["Se", "2a", 0, 0.2263, 0.621], ["Se", "2b", 0.5, 0.0164, 0.2755], ["Se", "2b", 0.5, 0.2603, 0.1116], ["Se", "2b", 0.5, 0.4701, 0.6113]], "relaxed_in": "r²SCAN+rVV10", "starting_structure": "a measured one from the Crystallography Open Database"}, "ground_state": {"method": "r²SCAN+rVV10", "program": "dft", "energy_above_hull_meV_per_atom": 0, "magnetic_order": "none"}, "notes_on_the_results": {"notes": ["A polar vibration is so soft that the coupling depends on small errors in the forces. The lowest polar one lies at 22 cm⁻¹, and its kinetic energy is 61% Hg, 22% Se and 16% Ba. Adding (2.5 meV)² to the square of each vibration's energy changes the coupling by more than our limit of 8%.", "ε∞ is 7.03 and ε₀ is 14.6, and 1/ε∞ − 1/ε₀, as a mean over directions, is 0.0736. The longitudinal polar modes that screen most lie between 7 and 24 meV. One mean stands for them only roughly. Of all this, only ε∞ counts as a value.", "Electrons, at the zone-boundary point k = (0, 0.5, 0): the conductivity mass is 0.34, and α uses ⟨√m⟩² = 0.38. Summed over the polar modes, α is 1.32, and with a mean phonon of 17 meV the length √(ħ/2mω) is 24.4 Å. The polaron is bound by 22.6 meV, and its mass is 0.46. With the band's anisotropy, the coupling is taken to add to the polaron's mass as α = 1.53 would in a round band. By direction and band, the masses run from about 0.19 to 0.76 or more, so one mass stands for them only roughly. None of these numbers for the electrons counts as a value, since they rest on that soft vibration.", "Holes, at a point near k = (0.05, 0, 0): the conductivity mass is 0.96, and α uses ⟨√m⟩² = 1.2. Summed over the polar modes, α is 2.36, and with a mean phonon of 17 meV the length √(ħ/2mω) is 14.0 Å. The polaron is bound by 40.9 meV, and its mass is 1.7. With the band's anisotropy, the coupling is taken to add to the polaron's mass as α = 2.81 would in a round band. By direction and band, the masses run from about 0.47 to 2.8 or more, so one mass stands for them only roughly. None of these numbers for the holes counts as a value, since they rest on that soft vibration.", "With so narrow a calculated gap, ε∞ and a light band's mass can be far off, and the polarons' values with them."]}, "run_times": {"this_property": ["r²SCAN+rVV10 finite-difference Γ-point phonons with their ground state (16 atoms, 60 k-points): 6.8 min on 16 vCPUs (Intel Xeon).", "r²SCAN DFPT permittivity and Born charges with their ground state (16 atoms, 60 k-points, 180-point k-mesh for the density and further k-points of its own for the field's response): 4.8 min on 16 vCPUs (Intel Xeon).", "r²SCAN+rVV10 single point with band energies, 2 runs (16 atoms, 24 k-points): 18 s (bands at 56 k-points) and 62 s (bands at 99 k-points) on 16 vCPUs.", "r²SCAN+rVV10 single point with band energies (16 atoms, 24 k-points, bands at 1 k-point): 37 s on 4 vCPUs (Intel Xeon).", "Together these used 3.5 vCPU-hours."]}}